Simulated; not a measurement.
{"formula": "Zr3Ti3GeSi2", "space_group": "P-62m", "property": "optical response and colour of a metal", "method": {"name": "r²SCAN", "program": "dft", "known_error": "In our tests on 21 metals, its reflectance near 633 nm missed the measured one by 4 percentage points in the median, but by 19 to 28 in copper, TiN and AuAl₂, and in an earlier test by 38 in VN."}, "notes": ["The spectrum is that of independent particles, without local fields or spin–orbit coupling. The free electrons' damping isn't calculated, but taken as 0.1 eV. The transitions between bands are smeared by 0.1 eV, and their lifetimes, which would smooth peaks and dips, are left out.", "A reflectance is a flat surface's at normal incidence, and the colour is that of its mirror reflection in daylight. They and ε are means over polarisations. The film is free-standing and has that mean ε, and the sunlight is AM1.5G. The sphere is far smaller than the wavelength, and a value for a range is a mean over photon energy. The dip is the lowest clear local minimum from 390 to 750 nm, and its place is only rough.", "The lowest plasmon is taken as the first energy at which ε₁ rises through zero with an ε₂ under 2, or under 5 if that zero is sharp. The strongest peak of energy loss can lie far higher. Over 8 eV ε₁ often grazes zero, so the plasmon can be many eV wide, and another zero could have counted. Its energy hasn't been tested against measurement."], "values": {"unscreened_plasma_energy_of_free_electrons_eV": 2.67, "least_unscreened_plasma_energy_over_polarisations_eV": 1.74, "polarisation_of_plasmon_and_onset": "along c", "lowest_plasmon_eV": 17.66, "interband_onset_eV": null, "reflectance_percent": {"450 nm": 43, "550 nm": 45, "633 nm": 59, "650 nm": 59}, "permittivity_at_633_nm": {"ε1": -5.5, "ε2": 18}, "dip_in_reflectance": {"wavelength_nm": 470, "reflectance_percent": 40}, "interband_ε2": {"0.5 eV": 48, "0.75 eV": 26, "1 eV": 27, "1.25 eV": 36, "1.5 eV": 37, "2 eV": 16, "3 eV": 16, "5 eV": 8.9}, "plasmonic_quality_−ε1/ε2_at_633_nm": 0.3, "colour_CIELAB": {"L*": 74, "a*": 10, "b*": 5, "C*": 11}, "sunlight_absorbed_by_an_opaque_piece_percent": 45, "daylight_through_a_10_nm_film_percent": 33, "width_of_hyperbolic_range_eV": 0.0, "absorption_of_a_small_sphere_in_water_um2_per_um3": {"400 to 700 nm": 15, "700 to 1350 nm": 3.9}, "mean_interband_ε2_from_800_to_2500_nm": 33}, "structure": {"cell": {"a": 7.07, "c": 3.694}, "sites": [["Zr", "3f", 0.4081, 0, 0], ["Ti", "3g", 0.7467, 0, 0.5], ["Ge", "1a", 0, 0, 0], ["Si", "2d", "1/3", "2/3", 0.5]], "relaxed_in": "r²SCAN", "starting_structure": "a calculated one from the Open Quantum Materials Database"}, "ground_state": {"method": "r²SCAN", "program": "dft", "energy_above_hull_meV_per_atom": 26, "magnetic_order": "none"}, "notes_on_the_results": {"notes": ["The free electrons' plasma energy is 2.67 eV (1.7 across c and 3.9 along c). The plasmon is given for light polarised along c, where the crystal conducts best. That polarisation's ε₁ first rises through zero at 0.76 eV, but with an ε₂ of 20 that is too damped to count as a plasmon. The lowest zero that is sharp, or has little loss, is the plasmon at 17.66 eV.", "Up to 8 eV, the mean ε₂ of the transitions between bands has local peaks of 43 at 1.4 eV, 17 at 3.0 eV, 11 at 4.7 eV and 9.9 at 6.0 eV. For light polarised along c, the ε₂ of the transitions between bands is already over 1 at 0.3 eV, the lowest energy that is looked at, so no onset is given. A clear window, in which it stays under 1 just above the plasmon, is looked for only where the plasmon lies under 5 eV.", "At 633 nm, depending on the polarisation, it reflects 61% across c and 54% along c, a contrast of 7 points.", "Between 0.5 and 5 eV, a small sphere of it in water absorbs with its most prominent peak at 2.28 eV, where its cross-section for each volume is 19 μm² per μm³ and ε is −0.68 + 9.9i for the polarisation that absorbs most. By 5 eV that cross-section has risen further, to 55. The sphere's plasmon needs ε₁ near −3.5 and a small ε₂.", "From 7.19 eV to 7.50 eV, ε₁ is negative for one polarisation and positive for another, and that is the widest of several such stretches. But to count as hyperbolic it has to be larger in size than ε₂ in both, and no such range is 0.05 eV wide. Within that stretch it comes nearest at 7.32 eV, where ε is 0.69 + 7.0i across c and −1.2 + 7.6i along c."]}, "run_times": {"this_property": ["r²SCAN single point with independent-particle optics (9 atoms, 432 k-points, 126 bands, k·p interpolation between the k-points): 77 s on 4 vCPUs (AMD EPYC)."]}}